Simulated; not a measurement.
{"formula": "LuPd", "space_group": "Pm-3m", "property": "relaxed structure and ground state", "method": {"name": "PBE0", "program": "dft", "in_general": "The crystal is relaxed with density functional theory in a plane-wave PAW code, using PBE0, a hybrid functional with a quarter of exact exchange, with spin. DFT starts from a learned potential's guess (PET-MAD or PET-OMat) where that lies near the starting structure, and from the starting structure too where the guess goes far. A few collinear magnetic orders are tried wherever a moment survives, and the relaxation keeps the starting symmetry unless such an order lowers it. All this is at 0 K, for perfectly ordered crystals, without zero-point energy, spin–orbit coupling, a Hubbard U or long-range dispersion forces. Here r²SCAN relaxes each crystal first and searches its magnetic orders. PBE0 then relaxes it again on a coarser k-mesh, and its energy is corrected to the usual mesh by the change that r²SCAN shows between the two. In HSE06, where we tested it, that leaves an error of about 2 meV per atom in an insulator, and up to 20 in a metal. Where both functionals give a crystal no moments and a gap of over 0.15 eV, and r²SCAN shows that the coarser mesh displaces its structure, that is corrected in the same way."}, "notes": ["PBE0 began from r²SCAN's result, and ran on a coarser k-mesh. Its energy is corrected to the usual mesh by the change that r²SCAN shows between the two, which in a metal leaves it uncertain by 5 to 20 meV per atom."], "values": {"volume_Å3_per_atom": 20.38, "density_g_per_cm3": 11.46, "formation_energy_eV_per_atom": -1.013, "band_gap_eV": 0.0, "magnetic_order": "none"}, "structure": {"cell": {"a": 3.442}, "sites": [["Lu", "1a", 0, 0, 0], ["Pd", "1b", 0.5, 0.5, 0.5]], "relaxed_in": "PBE0", "starting_structure": "a measured one from the Crystallography Open Database", "before_relaxation": {"space_group": "Pm-3m", "cell": {"a": 3.422}, "sites": [["Lu", "1a", 0, 0, 0], ["Pd", "1b", 0.5, 0.5, 0.5]]}}, "measured": ["Measured at an unlisted temperature: a = 3.422 Å (Walter and Wohlleben, Physical Review B 35, 3576, 1987; COD 1523057). The relaxed volume is 1.8% larger."], "notes_on_the_results": {"notes": ["Relaxed LuPd: space group Pm-3m, 2 atoms in the primitive cell, 20.38 Å³ per atom, 11.46 g/cm³", "Neighbours: Lu has 8 Pd at 2.98 Å and 6 Lu at 3.44 Å. Pd has 8 Lu at 2.98 Å and 6 Pd at 3.44 Å.", "Formation energy: −1.013 eV per atom, from hcp Lu (space group P6_3/mmc, ferromagnetic in the lowest state that our search found in PBE0, unlike the real metal) and fcc Pd (space group Fm-3m, ferromagnetic in the lowest state that our search found in PBE0, unlike the real metal).", "Magnetism: no moments. No lower state with moments came from a search in r²SCAN, or from a start with high spins in PBE0.", "r²SCAN had relaxed the crystal to 19.93 Å³ per atom.", "Band gap (PBE0): none, so it is a metal."]}, "run_times": {"this_calculation": ["r²SCAN single point, 6 runs (2 atoms): from 2 s (256 k-points, spin-polarised) to 4 s (5,324 k-points) on 4 vCPUs (AMD EPYC), summing to 17 s.", "r²SCAN relaxation, 2 runs (2 atoms, 5 steps): 4 s (2,916 k-points) and 7 s (5,324 k-points) on 4 vCPUs (AMD EPYC).", "PBE0 single point, 3 runs (2 atoms, 1,024 k-points): from 49 s (spin-polarised) to 87 s on 16 vCPUs (AMD EPYC), summing to 3.1 min.", "PBE0 relaxation (2 atoms, 1,024 k-points, 5 steps): 3.6 min on 16 vCPUs (AMD EPYC).", "Together these used 1.8 vCPU-hours."]}}